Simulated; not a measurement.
{"formula": "C16H17NO4S2", "space_group": "P-1", "property": "Bader charges", "method": {"name": "r²SCAN+rVV10, with Bader's analysis of the density", "program": "our DFT code", "known_error": "In our tests on over 100 crystals, our DFT code's and VASP's mean charges of an element differed by 0.01 e in the median, and by about 0.3 e at most, in perchlorates, where our DFT code's match a calculation with all the electrons."}, "notes": ["Sites are numbered by element in the order of the structure's list, and are given only where an element's atoms differ by 0.05 e or more.", "A Bader charge is not an oxidation state: in a salt it's usually smaller, and in an alloy it also counts how the atoms share the space.", "Our own script averages the atoms' charges, and gives any maximum of the density on a bond between two like atoms of a non-metal or metalloid to those atoms.", "The remaining notes are on the crystal's structure and ground state.", "In a crystal of molecules, the gap in r²SCAN+rVV10 was typically 35 to 45% narrower than by G₀W₀ in our tests."], "values": {"mean_charges_e": {"C": 0.29, "H": 0.07, "O": -1.17, "N": -1.24, "S": 0.06}, "charges_of_unlike_sites_e": {"C1": 0.48, "C2": -0.02, "C3": 0.52, "C4": 0.31, "C5": 0.03, "C6": 0.01, "C7": 0.53, "C8": 0.5, "C9": 0.0, "C10": 0.43, "C11": -0.01, "C12": 1.52, "C13": -0.12, "C14": 0.12, "C15": 0.01, "C16": 0.32, "H1": 0.06, "H2": 0.06, "H3": 0.02, "H4": 0.05, "H5": 0.06, "H6": 0.06, "H7": 0.03, "H8": 0.11, "H9": 0.03, "H10": 0.06, "H11": 0.11, "H12": 0.08, "H13": 0.1, "H14": 0.04, "H15": 0.09, "H16": 0.09, "H17": 0.11, "O1": -1.12, "O2": -1.17, "O3": -1.16, "O4": -1.24}, "mean_basin_volumes_Å3": {"C": 8.7, "H": 6.1, "O": 14.8, "N": 11.2, "S": 28.1}}, "structure": {"cell": {"a": 6.875, "b": 7.87, "c": 14.485, "alpha": 75.49, "beta": 87.05, "gamma": 77.88}, "sites": [["C", "2i", 0.0185, 0.2948, 0.4009], ["C", "2i", 0.0306, 0.9649, 0.6479], ["C", "2i", 0.0622, 0.6301, 0.1255], ["C", "2i", 0.0676, 0.2148, 0.9429], ["C", "2i", 0.0837, 0.1646, 0.3496], ["C", "2i", 0.1567, 0.7018, 0.5465], ["C", "2i", 0.2048, 0.9621, 0.5953], ["C", "2i", 0.2096, 0.4895, 0.8106], ["C", "2i", 0.2673, 0.1698, 0.2979], ["C", "2i", 0.2529, 0.2261, 0.633], ["C", "2i", 0.2682, 0.8293, 0.545], ["C", "2i", 0.2878, 0.4433, 0.3448], ["C", "2i", 0.3492, 0.0314, 0.2444], ["C", "2i", 0.349, 0.1954, 0.0472], ["C", "2i", 0.3632, 0.3047, 0.2963], ["C", "2i", 0.3545, 0.3443, 0.8773], ["H", "2i", 0.0218, 0.9304, 0.3153], ["H", "2i", 0.0156, 0.8213, 0.9917], ["H", "2i", 0.1137, 0.5178, 0.0918], ["H", "2i", 0.1059, 0.0986, 0.9117], ["H", "2i", 0.1094, 0.3051, 0.6041], ["H", "2i", 0.1912, 0.6743, 0.1447], ["H", "2i", 0.1594, 0.6053, 0.8418], ["H", "2i", 0.2023, 0.6023, 0.5057], ["H", "2i", 0.2371, 0.1741, 0.7099], ["H", "2i", 0.2839, 0.5321, 0.7429], ["H", "2i", 0.3402, 0.8959, 0.2846], ["H", "2i", 0.365, 0.3086, 0.62], ["H", "2i", 0.4037, 0.8322, 0.5035], ["H", "2i", 0.4233, 0.2389, 0.8416], ["H", "2i", 0.4711, 0.401, 0.8988], ["H", "2i", 0.4991, 0.3137, 0.2562], ["H", "2i", 0.5025, 0.0368, 0.2224], ["O", "2i", 0.0418, 0.4272, 0.7893], ["O", "2i", 0.1244, 0.4228, 0.4019], ["O", "2i", 0.322, 0.0839, 0.5872], ["O", "2i", 0.3573, 0.5752, 0.3415], ["N", "2i", 0.2531, 0.2623, 0.9632], ["S", "2i", 0.2087, 0.0699, 0.1358], ["S", "2i", 0.4241, 0.7773, 0.9327]], "relaxed_in": "r²SCAN+rVV10", "starting_structure": "a measured one from the Crystallography Open Database"}, "ground_state": {"method": "r²SCAN+rVV10", "program": "our DFT code", "energy_above_hull_meV_per_atom": 218, "magnetic_order": "none"}, "notes_on_the_results": {"notes": ["The remaining notes are on the crystal's structure and ground state.", "Its volume ends 6% smaller than in the measured structure from which it began. The calculation leaves out thermal and zero-point expansion."]}, "run_times": {"this_property": ["Our DFT code, r²SCAN+rVV10 single point with Bader charges (80 atoms, 60 k-points): 92 s on 16 vCPUs (Intel Xeon)."]}}